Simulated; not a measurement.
{"formula": "ZrCo", "space_group": "Pm-3m", "property": "phonon spectrum", "method": {"name": "harmonic phonons by finite displacements in r²SCAN", "program": "The DFT code for the forces and phonopy 4.13 for the interpolation, with our own scripts for the force constants and sums", "known_error": "In our tests on crystals that r²SCAN makes magnetic metals, the highest optical frequency at Γ, without any longitudinal shift, was typically 4% from the measured one and at worst 19% (12 crystals), but it gave a stable ferromagnet (hcp Co) a large imaginary mode in two programs."}, "notes": ["The force constants are from frozen waves at 6 distinct wavevectors, on a superlattice that is at least 11 Å across.", "The electrons are smeared by 0.15 eV, which weakens any anomaly that comes from the Fermi surface.", "The sums over the modes are given whether or not the crystal survives to each temperature, and leave out anharmonicity, thermal expansion, the electrons' part and the spins' part.", "The k-points can move a metal's low modes far: in our tests a denser mesh raised one by half in one metal, and made a large imaginary one real in another.", "The spectrum is that of this magnetic state, and weak moments that the real metal lacks could hide an instability.", "An instability that the Fermi surface causes between the calculated wavevectors could be missed, as could a weak one to a uniform strain.", "The Debye temperature is that of a Debye spectrum with the same mean frequency, and can lie far from the usual one, which rests on the sound waves.", "The dispersion's lines are in the reciprocal axes of the conventional cell, and run from Γ up to the wave that doubles the primitive cell. A point with * is interpolated, which is least sure for the lowest branches, and can make a real mode imaginary.", "The remaining notes are on the crystal's structure and ground state.", "r²SCAN can give a metal moments that are too large, or that the real one lacks, and can choose the wrong order."], "structure": {"cell": {"a": 3.209}, "sites": [["Zr", "1a", 0, 0, 0], ["Co", "1b", 0.5, 0.5, 0.5]], "relaxed_in": "r²SCAN", "starting_structure": "a measured one from the Crystallography Open Database"}, "values": {"has_imaginary_modes": false, "highest_frequency_cm-1": 239, "optical_frequencies_at_gamma_cm-1": [194, 194, 194], "frequencies_at_zone_boundary_cm-1": {"M": [108, 128, 128, 177, 215, 215], "X": [108, 108, 173, 173, 176, 239], "R": [164, 164, 164, 206, 206, 206]}, "dispersion_cm-1": {"(ζ, 0, 0)": {"ζ = 0": [0, 0, 0, 194, 194, 194], "ζ = 1/8*": [38, 38, 76, 191, 191, 198], "ζ = 1/4*": [72, 72, 136, 185, 185, 210], "ζ = 3/8*": [98, 98, 168, 177, 177, 229], "ζ = 1/2": [108, 108, 173, 173, 176, 239]}, "(ζ, ζ, 0)": {"ζ = 0": [0, 0, 0, 194, 194, 194], "ζ = 1/8*": [52, 59, 100, 189, 195, 195], "ζ = 1/4": [91, 104, 168, 180, 188, 200], "ζ = 3/8*": [107, 125, 151, 176, 208, 209], "ζ = 1/2": [108, 128, 128, 177, 215, 215]}, "(ζ, ζ, ζ)": {"ζ = 0": [0, 0, 0, 194, 194, 194], "ζ = 1/8*": [70, 70, 116, 191, 193, 193], "ζ = 1/4*": [128, 128, 168, 180, 191, 191], "ζ = 3/8*": [153, 160, 160, 197, 197, 201], "ζ = 1/2": [164, 164, 164, 206, 206, 206]}}, "density_of_states": {"bin_width_cm-1": 20, "percent_of_modes": [0, 0, 1, 2, 4, 11, 11, 12, 25, 16, 14, 4]}, "mean_frequency_cm-1": 162, "mean_frequency_by_element_cm-1": {"Zr": 163, "Co": 161}, "debye_temperature_of_the_mean_frequency_K": 311, "widest_gap_cm-1": 0, "zero_point_energy_meV_per_atom": 30.1, "vibrational_free_energy_meV_per_atom": {"50 K": 30, "100 K": 27, "200 K": 9, "298 K": -20, "600 K": -151, "1000 K": -386}, "vibrational_entropy_J_per_K_mol_atoms": {"50 K": 2.2, "100 K": 9.9, "200 K": 23.5, "298 K": 32.7, "600 K": 49.6, "1000 K": 62.3}, "isochoric_heat_capacity_J_per_K_mol_atoms": {"50 K": 6.1, "100 K": 16.1, "200 K": 22.2, "298 K": 23.6, "600 K": 24.6, "1000 K": 24.8}, "isochoric_specific_heat_at_298_K_J_per_g_K": 0.315, "mean_on_site_force_constant_N_per_m": {"Zr": 155, "Co": 93}, "rms_displacement_along_one_axis_at_298_K_Å": {"Zr": 0.068, "Co": 0.078}, "rms_displacement_along_one_axis_at_0_K_Å": {"Zr": 0.036, "Co": 0.043}}, "measured": ["Measured: Debye temperature 347 K (polycrystal, from elastic constants, from ultrasonic elastic moduli at 3 K)."], "ground_state": {"method": "r²SCAN", "program": "dft", "energy_above_hull_meV_per_atom": 0, "magnetic_order": "ferromagnetic"}, "notes_on_the_results": {"notes": ["The zone's boundary is listed only where a wave doubles the cell. The softest mode there has 100% of its kinetic energy on Zr. Zr moves furthest.", "The spectrum has no gap wider than 6 cm⁻¹.", "The forces are those of its calculated ferromagnetic order at 0 K."]}, "run_times": {"this_property": ["r²SCAN single point (2 atoms, 6,912 k-points, spin-polarised): 15 s on 4 vCPUs (Intel Xeon).", "r²SCAN single point, 7 runs (spin-polarised): from 56 s (2 atoms, 6,912 k-points) to 4.7 min (8 atoms, 1,728 k-points) on 16 vCPUs (Intel Xeon), summing to 14 min.", "phonopy, phonon spectrum and thermal properties from given force constants (2 atoms): 2 s on 4 vCPUs (AMD EPYC).", "phonopy, phonon density of states from given force constants (2 atoms): 2 s on 4 vCPUs (AMD EPYC).", "phonopy, phonon dispersion from given force constants (2 atoms): 2 s on 4 vCPUs (AMD EPYC).", "Together these used 3.8 vCPU-hours."]}}